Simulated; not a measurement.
{"formula": "SrV(AsO4)2", "space_group": "C2/m", "property": "phonon spectrum", "method": {"name": "harmonic phonons by finite displacements in r²SCAN+U", "program": "Our DFT code for the forces and phonopy 4.13 for the dynamical matrices, with our own scripts for the force constants, their interpolation and the sums", "known_error": "In our tests of r²SCAN, 11 of 136 crystals with a measured structure had an imaginary mode, and in 7 crystals whose lowest mode was at 20i to 73i cm⁻¹, VASP's lay within 9 cm⁻¹ of it. Those tests had phonopy's usual interpolation, and not this one, which hasn't been tested against measurement. It's least sure for the softest sound waves, which it can make too stiff or too soft, above all in layers, chains or molecules."}, "notes": ["The force constants are from frozen waves at 8 distinct wavevectors, on a superlattice that is at least 9 Å across.", "Its magnetic state has less symmetry than its space group, as has any distortion that comes with it, which can split modes, and where it makes two kinds of one named point, the softer is listed.", "The LO–TO splitting is from Born charges and ε∞ found by perturbation theory in our DFT code with PBEsol+U, on the crystal as relaxed in PBEsol+U, with a U of 2.4 eV on V, so the longitudinal modes and the highest frequency are less sure than the rest.", "The optical frequencies at Γ are without the shift of the longitudinal modes.", "The zone's boundary is listed only where a wave doubles the cell.", "A negative frequency is an imaginary one.", "Wavevectors q are in the reciprocal axes of the conventional cell.", "The remaining notes are on the crystal's structure and ground state.", "r²SCAN+U can choose the wrong magnetic order, or give one to a crystal that really has none.", "A U can give moments to a compound with one d electron that really has none, as it does the metal SrVO₃, and VO₂, whose ions really pair."], "caution": "Some of these results are doubtful; see the notes after them.", "values": {"has_imaginary_modes": true, "most_imaginary_frequency_cm-1": -54, "most_imaginary_at": "q = (0, 0, 1/2)", "highest_frequency_cm-1": 938, "optical_frequencies_at_gamma_cm-1": [-23, 101, 123, 128, 147, 154, 168, 194, 216, 231, 260, 263, 276, 304, 334, 342, 366, 366, 390, 404, 426, 450, 468, 522, 533, 751, 752, 753, 782, 833, 890, 890, 926], "highest_longitudinal_frequency_at_gamma_cm-1": 930, "frequencies_at_zone_boundary_cm-1": {"q = (0, 0, 1/2)": [-54, 56, 70, 81, 87, 103, 105, 158, 169, 181, 195, 224, 242, 243, 271, 281, 284, 340, 346, 366, 366, 390, 403, 425, 451, 485, 522, 583, 752, 752, 755, 781, 875, 890, 925, 929], "q = (1, 0, 1/2)": [-52, 82, 95, 113, 125, 135, 141, 148, 150, 179, 196, 216, 230, 262, 262, 265, 290, 307, 319, 337, 371, 429, 430, 432, 462, 490, 503, 594, 735, 752, 780, 847, 848, 894, 900, 928], "q = (1/2, 1/2, 0)": [3, 65, 81, 107, 111, 130, 147, 151, 172, 222, 228, 234, 242, 254, 264, 278, 282, 315, 320, 360, 367, 383, 390, 463, 472, 482, 496, 559, 731, 764, 785, 838, 851, 895, 897, 932], "q = (1, 0, 0)": [8, 58, 95, 106, 119, 126, 136, 150, 156, 186, 194, 207, 237, 265, 268, 283, 283, 290, 313, 347, 374, 430, 430, 446, 463, 468, 519, 589, 733, 751, 780, 845, 853, 889, 903, 932], "q = (1/2, 1/2, 1/2)": [65, 68, 76, 102, 115, 133, 145, 156, 173, 211, 218, 231, 248, 256, 263, 278, 289, 310, 319, 358, 370, 379, 391, 447, 456, 500, 506, 558, 731, 763, 787, 838, 842, 888, 906, 930]}, "dispersion_cm-1": {"(ζ, 0, 0)": {"ζ = 0": [-23, 0, 0, 0, 102, 123, 128, 147, 154, 168, 194, 219, 231, 260, 276, 304, 309, 340, 366, 367, 380, 390, 404, 426, 450, 505, 523, 550, 751, 753, 782, 830, 865, 890, 922, 926], "ζ = 1/2*": [18, 53, 74, 92, 107, 117, 131, 149, 157, 175, 186, 228, 243, 251, 267, 280, 294, 322, 337, 360, 380, 412, 426, 429, 458, 471, 525, 578, 742, 751, 781, 837, 860, 890, 908, 936], "ζ = 1": [8, 58, 95, 106, 119, 126, 136, 150, 156, 186, 194, 207, 237, 265, 268, 283, 283, 290, 313, 347, 374, 430, 430, 446, 463, 468, 519, 589, 733, 751, 780, 845, 853, 889, 903, 932]}, "(0, ζ, 0)": {"ζ = 0": [0, 0, 0, 59, 101, 123, 128, 150, 153, 168, 194, 216, 231, 260, 263, 304, 334, 342, 366, 367, 390, 393, 404, 426, 459, 468, 523, 533, 752, 753, 782, 833, 875, 890, 890, 926], "ζ = 1/2*": [29, 62, 99, 111, 113, 126, 151, 155, 169, 214, 226, 234, 237, 258, 262, 280, 297, 314, 326, 351, 367, 372, 409, 456, 469, 481, 513, 548, 746, 747, 785, 837, 855, 893, 898, 925], "ζ = 2/3*": [-20, 52, 109, 120, 124, 130, 156, 157, 179, 199, 209, 214, 239, 251, 259, 289, 297, 307, 321, 342, 369, 379, 419, 453, 474, 477, 514, 567, 740, 749, 783, 842, 850, 893, 897, 927], "ζ = 1": [8, 58, 95, 106, 119, 126, 136, 150, 156, 186, 194, 207, 237, 265, 268, 283, 283, 290, 313, 347, 374, 430, 430, 446, 463, 468, 519, 589, 733, 751, 780, 845, 853, 889, 903, 932]}, "(0, 0, ζ)": {"ζ = 0": [-23, 0, 0, 0, 101, 123, 128, 147, 168, 182, 194, 220, 231, 260, 264, 276, 304, 334, 347, 366, 367, 390, 404, 426, 450, 484, 523, 580, 751, 753, 754, 782, 872, 890, 923, 926], "ζ = 1/4*": [-42, 35, 43, 54, 94, 118, 120, 150, 171, 182, 194, 224, 234, 253, 265, 279, 296, 338, 346, 366, 366, 390, 404, 426, 451, 485, 522, 582, 751, 752, 754, 781, 874, 890, 924, 928], "ζ = 1/2": [-54, 56, 70, 81, 87, 103, 105, 158, 169, 181, 195, 224, 242, 243, 271, 281, 284, 340, 346, 366, 366, 390, 403, 425, 451, 485, 522, 583, 752, 752, 755, 781, 875, 890, 925, 929]}}, "density_of_states": {"bin_width_cm-1": 50, "percent_of_modes": [2, 6, 11, 8, 9, 10, 7, 8, 5, 6, 3, 3, 0, 0, 3, 6, 4, 5, 5], "percent_imaginary": 0.7}, "mean_frequency_cm-1": null, "zero_point_energy_meV_per_atom": null, "vibrational_entropy_J_per_K_mol_atoms": null, "isochoric_heat_capacity_J_per_K_mol_atoms": null}, "structure": {"cell": {"a": 8.063, "b": 5.452, "c": 7.413, "beta": 94.12}, "sites": [["Sr", "2a", 0, 0, 0], ["V", "2c", 0, 0, 0.5], ["As", "4i", 0.3719, 0, 0.713], ["O", "4i", 0.2291, 0, 0.5327], ["O", "4i", 0.3031, 0, 0.9177], ["O", "8j", -0.0104, 0.2435, 0.6944]], "relaxed_in": "r²SCAN+U (U = 1 eV on V)", "starting_structure": "a calculated one from the Open Quantum Materials Database"}, "ground_state": {"method": "r²SCAN+U", "program": "our DFT code", "energy_above_hull_meV_per_atom": 30, "magnetic_order": "antiferromagnetic"}, "notes_on_the_results": {"notes": ["For the interpolation, each force constant, apart from the dipoles' part, which is summed by Ewald's method, is shared among its pair's periodic images, with weights that fall as the seventh power of their distance, and the shares are then adjusted to meet Born and Huang's conditions of rotational invariance and zero stress. That leaves the modes at the superlattice's own wavevectors as they were calculated.", "There are imaginary modes at 3 of the 8 wavevectors that were calculated. The lowest calculated mode is 54i cm⁻¹ at q = (0, 0, 1/2). It has 57% of its kinetic energy on Sr and 43% on O, and moves the atoms mostly along b. So the crystal would distort at 0 K, unless zero-point motion prevents it. Heat can make such a structure stable, which harmonic phonons can't show.", "The sums over the modes don't count as values, since they need every mode to be real. With every imaginary mode, which is 0.7% of all, taken as a real one of the same size, the sums over the zone give a mean frequency of 396 cm⁻¹, a zero-point energy of 73.7 meV per atom, and at 298 K an entropy of 20.1 and a heat capacity of 18.1 J/(K·mol of atoms). The lowest gap in the spectrum runs from 594 to 731 cm⁻¹.", "The forces are those of its calculated antiferromagnetic order at 0 K.", "The dispersion's lines are in the reciprocal axes of the conventional cell, and run from Γ up to the wave that doubles the primitive cell. A point with * is interpolated, which is least sure for the lowest branches, and can make a real mode imaginary, or an imaginary one real. At ζ = 0 the longitudinal modes have their shift for that direction. On a superlattice under 10 Å across, a low mode with * can be off by half or more, as one was in our test of HfVGe. The moments make some equivalent directions unlike. Each line is only one of those, and its indices don't say which."]}, "run_times": {"this_property": ["Our DFT code, r²SCAN+U single point, 178 runs (spin-polarised): from 23 s (24 atoms, 96 k-points) to 69 s (48 atoms, 48 k-points) on 16 vCPUs (AMD EPYC), summing to 2.4 h.", "Our DFT code, PBEsol+U single point, 3 runs (24 atoms, spin-polarised): from 10 s (45 k-points) to 22 s (112 k-points) on 16 vCPUs (AMD EPYC), summing to 43 s.", "Our DFT code, PBEsol+U single point, 2 runs (24 atoms, 16 k-points, spin-polarised, light settings): 14 to 15 s each on 4 vCPUs (AMD EPYC).", "Our DFT code, PBEsol+U search for the lowest filling of the orbitals, 2 runs (24 atoms, 12 k-points, spin-polarised, light settings): 10 to 64 s each on 4 vCPUs (AMD EPYC).", "Our DFT code, PBEsol+U relaxation (24 atoms, 45 k-points, spin-polarised, 9 steps): 25 s on 16 vCPUs (AMD EPYC).", "Our DFT code, PBEsol+U single point with band energies, 3 runs (24 atoms, 112 k-points, spin-polarised): from 23 s (bands at 15 k-points) to 30 s (bands at 147 k-points) on 16 vCPUs (AMD EPYC), summing to 78 s.", "Our DFT code, PBEsol+U DFPT permittivity and Born charges with their ground state (24 atoms, 54 k-points, further k-points of its own for the field's response, spin-polarised): 72 s on 16 vCPUs (AMD EPYC).", "phonopy, phonon spectrum and thermal properties from given force constants (12 atoms): 14 s on 4 vCPUs (Intel Xeon).", "phonopy, phonon spectrum and thermal properties from given force constants (12 atoms): 32 s on 1 vCPU (Intel Xeon).", "phonopy, phonon density of states from given force constants (12 atoms): 12 s on 1 vCPU (Intel Xeon).", "phonopy, phonon dispersion from given force constants (12 atoms): 1 s on 1 vCPU (Intel Xeon).", "Together these used 40 vCPU-hours."]}}